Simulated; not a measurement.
{"formula": "Sr3Th3NpN8", "space_group": "R-3m", "property": "refractive index and optical absorption", "method": {"name": "r²SCAN by independent particles, moved to HSE06's gap, without excitons, local fields, phonons or spin–orbit coupling", "program": "dft", "known_error": "We have no test on magnets, and in our tests on 54 other crystals with direct gaps over 1.2 eV, it missed the refractive index measured below the gap by 3% on average."}, "notes": ["In a magnet one shift for all transitions is crude, and those within an ion's own shell, which colour many such crystals, are missing. With Np, spin–orbit coupling could lower the edge by anything from almost nothing to about 1.2 eV, and no value from this spectrum is corrected for that. If p, d or f levels of Np form a band edge, spin–orbit coupling mixes them, which can brighten a weak or forbidden transition, though not one that parity forbids, and can shrink the spread between polarisations. r²SCAN misplaces the f levels of Np, so the transitions from or to them are unreliable.", "Spin–orbit coupling, which is left out, splits a partly filled f shell, and may change the gap and this spectrum markedly.", "The onsets share the error of HSE06's gap. We have no test on such magnets, and in our tests on four magnetic dioxides of actinides HSE06 missed the measured gap by 0.3 eV on average.", "The remaining notes are on the crystal's structure and ground state.", "A partly filled 5f shell has several states in r²SCAN, and a calculation can end in one that is up to 0.1 eV per atom above the lowest, with another gap and another ranking of the magnetic orders.", "The ground state's moments on neptunium are the spins alone, without the orbital moments that spin–orbit coupling brings. The real moments on neptunium, and their order, may be quite different, or they may vanish.", "r²SCAN puts the filled 5f levels of neptunium too high and the empty ones too low, so the real gap may be much wider than r²SCAN's.", "With spin–orbit coupling a gap in r²SCAN is usually too narrow, so it needn't be nearer the real one than the gap without.", "r²SCAN can choose the wrong magnetic order, or give one to a crystal that really has none."], "caution": "Some of these results are doubtful; see the notes after them.", "structure": {"cell": {"a": 7.303, "c": 18.104}, "sites": [["Sr", "9d", 0.5, 0, 0.5], ["Th", "9e", 0.5, 0, 0], ["Np", "3a", 0, 0, 0], ["N", "6c", 0, 0, 0.2626], ["N", "18h", 0.1492, 0.8508, 0.0619]], "relaxed_in": "r²SCAN", "starting_structure": "a calculated one from the Alexandria database"}, "values": {"refractive_index_at_long_wavelengths": 2.47, "electronic_permittivity": 6.11, "refractive_index_at_589_nm": 2.66, "refractive_index_at_589_nm_by_polarisation": {"across c": 2.76, "along c": 2.44}, "birefringence_at_long_wavelengths": 0.248, "birefringence_at_589_nm": 0.322, "abbe_number": null, "onset_of_direct_absorption_at_1_per_μm_eV": 2.71, "onset_above_band_gap_eV": 0.29, "onset_of_direct_absorption_at_10_per_μm_eV": 3.1, "direct_absorption_at_589_nm_per_μm": 0, "efficiency_of_an_ideal_solar_cell_0.5_μm_thick_by_direct_absorption_percent": 9.3}, "ground_state": {"method": "r²SCAN", "program": "dft", "energy_above_hull_meV_per_atom": 27, "magnetic_order": "antiferromagnetic"}, "notes_on_the_results": {"notes": ["Every transition is moved up by 0.89 eV, which makes the least direct gap 2.42 eV, as in HSE06. That is also its band gap.", "The transition across r²SCAN's least direct gap is weak: its Kane energy 2|p|²/m is 0.06 eV, as a mean over polarisations (0.00 across c and 0.19 along c). The first transition at that point whose mean Kane energy is 1 eV or more lies 1.03 eV higher.", "Some polarisation reaches 1 per μm at 2.49 eV, and at 2.77 eV all of them do, a spread of 0.28 eV. By axis, it is first reached at 2.75 eV across c and 2.49 eV along c. In between, the strongest absorption falls back to 1.3 per μm, at 2.76 eV.", "Up to 9 eV, the mean ε₂, smoothed by 0.1 eV, has peaks of 5.5 at 3.7 eV and 6.0 at 5.5 eV.", "The mean index rises by 0.2052 from 656 to 486 nm, for an Abbe number of 8.1, which doesn't count, since the crystal absorbs at or near those wavelengths.", "Sunlight (AM1.5G) offers 7.2 mA/cm² above the band gap of 2.42 eV, of which a film 500 nm thick on a mirror, with no reflection at its front, absorbs 4.8. With only the radiative loss of a perfect absorber with that gap, a film's efficiency would be 9.3%.", "The order of its spins splits polarisations that the given structure makes alike, so the spread of the onsets is unsure, and the birefringence may owe something to that order."]}, "run_times": {"this_property": ["HSE06 single point with band energies (30 atoms, 18 k-points, bands at 7 k-points, spin-polarised): 24 min on 16 vCPUs (Intel Xeon).", "HSE06 single point with band energies (30 atoms, 18 k-points, bands at 7 k-points, spin-polarised): 16 min on 32 vCPUs (Intel Xeon).", "PBEsol+U single point, 2 runs (30 atoms, 4 k-points, spin-polarised): 26 to 27 s each on 4 vCPUs (Intel Xeon).", "PBEsol+U search for the lowest filling of the orbitals (30 atoms, 4 k-points, spin-polarised, light settings): 48 s on 4 vCPUs (Intel Xeon).", "r²SCAN single point with independent-particle optics, 2 runs (30 atoms, 100 k-points, spin-polarised): 3.0 min (1 k-point for the optics, 173 empty bands) and 1.7 h (235 empty bands, k·p interpolation between the k-points) on 16 vCPUs (Intel Xeon).", "Together these used 43 vCPU-hours."]}}